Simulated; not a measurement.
{"formula": "Pd9Cu2Sn", "space_group": "P4/mmm", "property": "optical response and colour of a metal", "method": {"name": "r²SCAN", "program": "dft", "known_error": "In our tests on 21 metals, its reflectance near 633 nm missed the measured one by 4 percentage points in the median, but by 19 to 28 in copper, TiN and AuAl₂, and in an earlier test by 38 in VN."}, "notes": ["The spectrum is that of independent particles, without local fields or spin–orbit coupling. The free electrons' damping isn't calculated, but taken as 0.1 eV. The transitions between bands are smeared by 0.1 eV, and their lifetimes, which would smooth peaks and dips, are left out.", "A reflectance is a flat surface's at normal incidence, and the colour is that of its mirror reflection in daylight. They and ε are means over polarisations. The film is free-standing and has that mean ε, and the sunlight is AM1.5G. The sphere is far smaller than the wavelength, and a value for a range is a mean over photon energy.", "The lowest plasmon is taken as the first energy at which ε₁ rises through zero with an ε₂ under 2, or under 5 if that zero is sharp."], "structure": {"cell": {"a": 3.949, "c": 11.365}, "sites": [["Pd", "1a", 0, 0, 0], ["Pd", "2e", 0, 0.5, 0.5], ["Pd", "2g", 0, 0, 0.3385], ["Pd", "4i", 0, 0.5, 0.1755], ["Cu", "2h", 0.5, 0.5, 0.339], ["Sn", "1c", 0.5, 0.5, 0]], "relaxed_in": "r²SCAN", "starting_structure": "a calculated one from the Alexandria database"}, "values": {"unscreened_plasma_energy_of_free_electrons_eV": 3.72, "least_unscreened_plasma_energy_over_polarisations_eV": 3.29, "polarisation_of_plasmon_and_onset": "across c", "lowest_plasmon_eV": null, "interband_onset_eV": null, "reflectance_percent": {"450 nm": 59, "550 nm": 64, "633 nm": 68, "650 nm": 69}, "permittivity_at_633_nm": {"ε1": -12, "ε2": 18}, "interband_ε2": {"0.5 eV": 187, "0.75 eV": 74, "1 eV": 42, "1.25 eV": 32, "1.5 eV": 26, "2 eV": 17, "3 eV": 10, "5 eV": 6.4}, "plasmonic_quality_−ε1/ε2_at_633_nm": 0.68, "colour_CIELAB": {"L*": 84, "a*": 1, "b*": 5, "C*": 5}, "sunlight_absorbed_by_an_opaque_piece_percent": 30, "daylight_through_a_10_nm_film_percent": 26, "width_of_hyperbolic_range_eV": 0.0, "absorption_of_a_small_sphere_in_water_um2_per_um3": {"400 to 700 nm": 18, "700 to 1350 nm": 3.8}, "mean_interband_ε2_from_800_to_2500_nm": 60}, "ground_state": {"method": "r²SCAN", "program": "dft", "energy_above_hull_meV_per_atom": 31, "magnetic_order": "none"}, "notes_on_the_results": {"notes": ["The free electrons' plasma energy is 3.72 eV (3.9 across c and 3.3 along c). The plasmon is given for light polarised across c, where the crystal conducts best. That polarisation's ε₁ first rises through zero at 7.40 eV, but with an ε₂ of 2.8 that is too damped to count as a plasmon. With such a loss a zero counts only if its width is under a fifth of its energy, and this one's width is 6.11 eV. That polarisation has no plasmon up to 24 eV.", "For light polarised across c, the ε₂ of the transitions between bands is already over 1 at 0.3 eV, the lowest energy that is looked at, so no onset is given.", "At 633 nm, depending on the polarisation, it reflects 67% across c and 70% along c, a contrast of 2 points by the unrounded values.", "The absorption of a small sphere of it in water has no strong, clear peak between 0.5 and 5 eV, but rises to 74 μm² per μm³ by 5 eV. The sphere's plasmon needs ε₁ near −3.5 and a small ε₂."]}, "run_times": {"this_property": ["r²SCAN single point with independent-particle optics (12 atoms, 324 k-points, 162-point k-mesh for the optics, 208 bands, k·p interpolation between the k-points): 4.0 min on 4 vCPUs (Intel Xeon)."]}}